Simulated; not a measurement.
{"formula": "CaGdPd4In2", "space_group": "P-6m2", "property": "orbital make-up of the electronic states", "method": {"name": "r²SCAN, with Löwdin's projections of the states", "program": "our DFT code", "known_error": "In our tests on 61 crystals, our DFT code and VASP agreed within 0.05 eV on a centre and 1 point on a share nine times in ten, but another choice of orbitals often changes a share by 10 to 60% of itself, and typically moves a centre by 0.1 eV, or by 0.3 for an early metal's d and 0.7 for a metal's p."}, "notes": ["Our DFT code projects the states on free atoms' orbitals, made orthogonal by Löwdin's method, and our own script averages over energy, so counts and shares are approximate.", "A shell's centre is the mean energy of the middle 80% of its filled states, over all its element's atoms, and its marks are the means around their 10% and 90% points. Its count includes its share of the bonds, so a formally empty shell has one too.", "r²SCAN puts Gd's filled 4f states about 3 eV too high, and its empty ones too low.", "Energies are from the Fermi level, and states are counted down to −12 eV, or −17 for Gd 5d, In 5s and In 5p. A shell may have gaps between its marks, so its centre is a mean and needn't be a level. Weight in a distant band can pull a mark far out, and the centre too.", "Densities of states are of both spins, and are converged to about 5%, except beside narrow peaks and in dips. Those at the Fermi level are averaged over about 0.1 eV, so beside a steep edge they take in its tail.", "The rest of the states lies in shells that aren't named, such as most elements' outer s, or in no orbital, as between the atoms. Most metals' empty p shells aren't projected on, so their neighbours' counts and shares take in part of that weight.", "The empty d shell of Ca is projected on for the shares, and not for the counts.", "The d shells of Ca and Gd are wide enough to take in part of the neighbours' states, so their weight in the filled states and at the Fermi level can be too high.", "These states are calculated without spin–orbit coupling, which would split Gd 4f and In 5p.", "The remaining notes are on the crystal's structure and ground state.", "r²SCAN can choose the wrong magnetic order in a metal."], "caution": "The crystal's structure or ground state is in some doubt; see the notes after the results.", "structure": {"cell": {"a": 4.595, "c": 9.007}, "sites": [["Ca", "1a", 0, 0, 0], ["Gd", "1d", "1/3", "2/3", 0.5], ["Pd", "2g", 0, 0, 0.3362], ["Pd", "2h", "1/3", "2/3", 0.1734], ["In", "2i", "2/3", "1/3", 0.2485]], "relaxed_in": "r²SCAN", "starting_structure": "a calculated one from the Open Quantum Materials Database"}, "values": {"filled_shells": {"Gd 5d": {"electrons_per_atom": 2.0, "centre_eV": -2.62, "lower_mark_eV": -5.6, "upper_mark_eV": -0.3}, "Gd 4f": {"electrons_per_atom": 7.1, "centre_eV": -5.46, "lower_mark_eV": -5.5, "upper_mark_eV": -5.4}, "Pd 4d": {"electrons_per_atom": 9.4, "centre_eV": -3.05, "lower_mark_eV": -4.2, "upper_mark_eV": -1.9}, "In 5s": {"electrons_per_atom": 1.3, "centre_eV": -5.85, "lower_mark_eV": -7.3, "upper_mark_eV": -1.3}, "In 5p": {"electrons_per_atom": 2.1, "centre_eV": -2.75, "lower_mark_eV": -4.6, "upper_mark_eV": -0.3}}, "states_at_the_fermi_level_per_eV_per_atom": 0.5, "mean_states_per_eV_per_atom_in_ranges_from_the_fermi_level": {"−1.5 to 0 eV": 0.42, "−0.3 to 0 eV": 0.46, "0 to 0.3 eV": 0.51, "0 to 1.5 eV": 0.51}, "shares_at_the_fermi_level_percent": {"In 5p": 36, "Gd 5d": 18, "Pd 4d": 18, "Ca 3d": 8, "In 5s": 3, "Gd 4f": 1, "the rest": 16}, "states_at_the_fermi_level_per_eV_per_atom_of_its_element": {"Ca 3d": 0.32, "Gd 5d": 0.74, "Gd 4f": 0.033, "Pd 4d": 0.18, "In 5s": 0.059, "In 5p": 0.71}}, "ground_state": {"method": "r²SCAN", "program": "our DFT code", "energy_above_hull_meV_per_atom": 12, "magnetic_order": "antiferromagnetic", "kind_of_order_is_decided_in_this_method": false}, "notes_on_the_results": {"notes": ["Within 1.5 eV of the Fermi level the density of states, per eV and atom and averaged over about 0.1 eV, is highest (1.12) at the upper end of that range. Within 1.5 eV of the Fermi level it is lowest (0.30) at −0.95 eV.", "The remaining notes are on the crystal's structure and ground state.", "The magnetic order is undecided, since the lowest states are too close to rank with confidence."]}, "run_times": {"this_property": ["Our DFT code, r²SCAN single point with density of states, 2 runs (16 atoms, 8×8×8 k-mesh, 15×15×15 k-mesh for the density of states, spin-polarised): 4.6 to 5.3 min each on 16 vCPUs (AMD EPYC).", "Of these, the runs added for the analysis of the shells (methods run: r²SCAN) used 73 vCPU-minutes.", "Of these, the runs added for the analysis of the Fermi level (methods run: r²SCAN) used 85 vCPU-minutes.", "A calculation may also rest on runs that weren't added for it."]}}